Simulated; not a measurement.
{"material": "amorphous Al₀.₇Ti₀.₃O₁.₆₅ on GaN", "family": "amorphous insulators on GaN and silicon carbide", "design": {"channel": "GaN", "host": "Al", "guest": "Ti", "share": 0.3, "nitrogen": 0}, "what": "one cell of amorphous Al₀.₇Ti₀.₃O₁.₆₅", "formula": "Al30Ti13O71", "method": "Quenched from the melt with the learned potential PET-MAD, which also gave the vibrations, and relaxed with its cell in r²SCAN (our DFT code). The gap with vibrations is from one snapshot, so its difference from the gap at rest is noisy. A gap is at Γ. It passes over one filled level for every 20 anions, and up to as many empty ones that are spread over fewer than ten atoms. The optical permittivity is from r²SCAN in VASP.", "check_against_measurements": {"summary": "Barriers for holes were compared with 18 photoemission values from three groups, mostly of simple oxides on GaN. A change of insulator within one group's values was 0.63 eV off, against 1.03 eV for predicting no change, but among the metal oxides alone it was hardly better than predicting no change. Barriers for electrons failed the same check (1.6 eV off, no better than no change), and oxynitrides, the interface's own dipole and the other properties are unchecked.", "properties": {"barrier for holes": {"bar": "missed, with an error in a change of 0.63 eV, where 0.5 was allowed and predicting no change gives 1.03", "least_change_taken_as_resolved": "0.65 eV"}}, "failed": {"barrier for electrons": "an error in a change of 1.63 eV, against a bar of 0.50 and 1.60 for predicting no change"}}, "known_limit": "Against 12 measured cases on GaN and SiC, ten of this method's conduction edges were within about 0.8 eV, as often high as low. MgO's was about 3 eV too low, and that of an oxide of Al and Ti 1.5 eV too high. So a change in the barrier for electrons between insulators was no better than predicting none.", "caveats": ["By our own rule, a cell is partly crystallised if its cations' strongest Bragg peak is over half a perfect crystal's. Glassy ones have 0.15 to 0.4 of it, and some lie between.", "The hybrid's gaps of these glasses can miss those of real films by about 2 eV either way. Silica's is 9.9 eV against a measured 8.9 (Afanas'ev and Stesmans, 2000), and MgO's barriers on GaN are 2.3 eV for holes and 0.1 for electrons, against a measured 1.2 and 2.8 (Supardan and colleagues, 2019)."], "quench_ps": 15.0, "partly_crystallised": false, "density_g_cm3": 3.197, "optical_permittivity_zz": 3.33, "gap_ev": {"r2scan": 3.371, "hse06": 4.678, "dielectric_dependent_pbe0": 5.969, "dielectric_dependent_pbe0_with_vibrations": 5.902}, "cations": {"Al": {"anions_around": 4.5, "median_bond_angstrom": 1.803}, "Ti": {"anions_around": 5.385, "median_bond_angstrom": 1.963}}, "largest_force_left_ev_angstrom": 0.045, "structure_from_learned_potential": {"lattice_angstrom": [[11.033, 0.0, 0.0], [0.0, 11.033, 0.0], [0.0, 0.0, 11.033]], "sites_fractional": [["Ti", 0.4738, 0.3118, 0.9773], ["Al", 0.755, 0.8446, 0.9853], ["Al", 0.0137, 0.3354, 0.0022], ["Al", 0.0272, 0.6179, 0.3339], ["Al", 0.9216, 0.9442, 0.1557], ["O", 0.7241, 0.1025, 0.3757], ["O", 0.4804, 0.4818, 0.3073], ["O", 0.6725, 0.5116, 0.8969], ["Al", 0.5695, 0.4975, 0.7704], ["O", 0.3291, 0.0235, 0.013], ["O", 0.2917, 0.7493, 0.6381], ["O", 0.3457, 0.8819, 0.4399], ["Al", 0.806, 0.1633, 0.7226], ["O", 0.8958, 0.4623, 0.5894], ["O", 0.4557, 0.0959, 0.5651], ["O", 0.413, 0.2395, 0.1296], ["O", 0.5316, 0.6984, 0.5124], ["O", 0.6656, 0.6324, 0.3379], ["O", 0.1168, 0.2886, 0.5513], ["Al", 0.188, 0.9528, 0.0525], ["O", 0.0698, 0.8871, 0.5734], ["Al", 0.6463, 0.4559, 0.2989], ["Al", 0.7759, 0.7308, 0.2504], ["Al", 0.8422, 0.0802, 0.4769], ["O", 0.8864, 0.851, 0.2832], ["O", 0.0932, 0.5589, 0.6031], ["Ti", 0.2224, 0.9037, 0.5753], ["O", 0.7802, 0.0248, 0.1444], ["O", 0.911, 0.6082, 0.9796], ["Al", 0.1156, 0.3758, 0.2632], ["O", 0.5559, 0.0461, 0.1409], ["Ti", 0.4891, 0.2057, 0.6781], ["Al", 0.5432, 0.7427, 0.3564], ["O", 0.7204, 0.7302, 0.0929], ["O", 0.7759, 0.3156, 0.7614], ["O", 0.1089, 0.2201, 0.2763], ["O", 0.4214, 0.8821, 0.7983], ["Ti", 0.1207, 0.0709, 0.3191], ["O", 0.1038, 0.4211, 0.9004], ["Ti", 0.327, 0.551, 0.348], ["O", 0.4063, 0.7064, 0.2702], ["Al", 0.0445, 0.0983, 0.8623], ["O", 0.9042, 0.6183, 0.2303], ["Al", 0.4236, 0.3285, 0.2657], ["Al", 0.0412, 0.4189, 0.5348], ["O", 0.6562, 0.0995, 0.7233], ["O", 0.6164, 0.858, 0.6815], ["O", 0.8386, 0.9283, 0.5442], ["O", 0.1198, 0.8754, 0.3529], ["Al", 0.1886, 0.5609, 0.9144], ["Al", 0.9695, 0.8687, 0.4368], ["O", 0.6609, 0.97, 0.941], ["O", 0.942, 0.7298, 0.7148], ["O", 0.5183, 0.3508, 0.8079], ["O", 0.6481, 0.2388, 0.9839], ["O", 0.8359, 0.207, 0.5703], ["Al", 0.3555, 0.6935, 0.0978], ["Ti", 0.5743, 0.1918, 0.4202], ["O", 0.1869, 0.6573, 0.3119], ["O", 0.651, 0.4951, 0.6398], ["O", 0.258, 0.8217, 0.1223], ["O", 0.2528, 0.0213, 0.6902], ["O", 0.7748, 0.6846, 0.5751], ["O", 0.3191, 0.5383, 0.5048], ["O", 0.0733, 0.9971, 0.1579], ["Ti", 0.9581, 0.7315, 0.893], ["O", 0.6039, 0.2757, 0.566], ["O", 0.2171, 0.0742, 0.4769], ["Al", 0.7381, 0.357, 0.9084], ["Al", 0.6506, 0.0001, 0.2704], ["Al", 0.3134, 0.0042, 0.8439], ["O", 0.6481, 0.8439, 0.2938], ["O", 0.27, 0.5778, 0.045], ["O", 0.3293, 0.2685, 0.6697], ["O", 0.5959, 0.2967, 0.2889], ["O", 0.9744, 0.0423, 0.3956], ["O", 0.1158, 0.6986, 0.8846], ["Al", 0.2021, 0.1726, 0.6155], ["Ti", 0.26, 0.8264, 0.3003], ["Al", 0.3734, 0.0566, 0.4173], ["Ti", 0.793, 0.816, 0.67], ["O", 0.4021, 0.221, 0.3827], ["O", 0.4981, 0.6916, 0.0319], ["O", 0.7773, 0.7879, 0.8406], ["Ti", 0.2272, 0.338, 0.8012], ["O", 0.2983, 0.023, 0.2592], ["O", 0.7157, 0.4932, 0.1534], ["O", 0.0283, 0.1835, 0.992], ["O", 0.2662, 0.5125, 0.7736], ["O", 0.9059, 0.0685, 0.7933], ["O", 0.9688, 0.7026, 0.4541], ["Al", 0.7541, 0.3702, 0.5896], ["Al", 0.6643, 0.5877, 0.5078], ["Al", 0.243, 0.5927, 0.6359], ["Ti", 0.4661, 0.7613, 0.6726], ["O", 0.5212, 0.0326, 0.3619], ["O", 0.5003, 0.4506, 0.0449], ["O", 0.0277, 0.4225, 0.1398], ["O", 0.7204, 0.445, 0.4391], ["O", 0.9144, 0.8637, 0.0148], ["O", 0.3138, 0.2981, 0.9251], ["O", 0.1485, 0.9747, 0.8979], ["Al", 0.884, 0.5098, 0.1079], ["Al", 0.6726, 0.0939, 0.0451], ["O", 0.272, 0.409, 0.2723], ["O", 0.4503, 0.1035, 0.8225], ["Al", 0.9397, 0.6226, 0.5953], ["Ti", 0.6189, 0.5847, 0.04], ["Al", 0.4006, 0.0805, 0.143], ["Ti", 0.5714, 0.9795, 0.7967], ["O", 0.4873, 0.633, 0.7577], ["O", 0.0482, 0.4635, 0.3785], ["O", 0.1318, 0.1993, 0.7681], ["O", 0.8603, 0.3791, 0.0025]]}, "structure_after_r2scan": {"lattice_angstrom": [[11.038, -0.005, -0.0], [-0.005, 10.961, 0.046], [-0.0, 0.046, 11.025]], "sites_fractional": [["Ti", 0.4725, 0.313, 0.9776], ["Al", 0.7559, 0.8446, 0.9846], ["Al", 0.0135, 0.3345, 0.0031], ["Al", 0.0286, 0.6191, 0.3339], ["Al", 0.9219, 0.9461, 0.1552], ["O", 0.7269, 0.1063, 0.3737], ["O", 0.4814, 0.4831, 0.3074], ["O", 0.6713, 0.5126, 0.8962], ["Al", 0.5679, 0.4984, 0.7702], ["O", 0.3279, 0.0229, 0.012], ["O", 0.2897, 0.7489, 0.6344], ["O", 0.351, 0.8807, 0.4392], ["Al", 0.8041, 0.1625, 0.7238], ["O", 0.8955, 0.4604, 0.589], ["O", 0.4541, 0.0936, 0.5671], ["O", 0.4113, 0.2393, 0.1298], ["O", 0.5316, 0.697, 0.5115], ["O", 0.6664, 0.6326, 0.3374], ["O", 0.1121, 0.2833, 0.5497], ["Al", 0.1874, 0.9517, 0.0524], ["O", 0.0653, 0.8888, 0.5782], ["Al", 0.6475, 0.4574, 0.2981], ["Al", 0.7772, 0.7318, 0.2508], ["Al", 0.8429, 0.0816, 0.4765], ["O", 0.8889, 0.8516, 0.2835], ["O", 0.0932, 0.5561, 0.6035], ["Ti", 0.2182, 0.9035, 0.571], ["O", 0.7807, 0.0271, 0.1445], ["O", 0.9119, 0.6103, 0.9796], ["Al", 0.1171, 0.3768, 0.263], ["O", 0.5553, 0.0455, 0.1409], ["Ti", 0.4875, 0.2048, 0.6781], ["Al", 0.5444, 0.7443, 0.3566], ["O", 0.7207, 0.7311, 0.0937], ["O", 0.7744, 0.3152, 0.7627], ["O", 0.1135, 0.22, 0.2733], ["O", 0.4197, 0.8808, 0.7965], ["Ti", 0.1229, 0.0705, 0.3191], ["O", 0.1037, 0.4206, 0.9006], ["Ti", 0.3286, 0.5505, 0.3495], ["O", 0.4079, 0.7076, 0.2691], ["Al", 0.0425, 0.0975, 0.8631], ["O", 0.9055, 0.6192, 0.2306], ["Al", 0.4246, 0.3297, 0.2637], ["Al", 0.0402, 0.4165, 0.5348], ["O", 0.6538, 0.1004, 0.725], ["O", 0.6151, 0.8571, 0.681], ["O", 0.8365, 0.9286, 0.5433], ["O", 0.1246, 0.8766, 0.3626], ["Al", 0.1884, 0.561, 0.9137], ["Al", 0.9696, 0.8696, 0.4382], ["O", 0.6598, 0.9693, 0.9414], ["O", 0.9402, 0.7276, 0.7148], ["O", 0.5149, 0.352, 0.809], ["O", 0.6466, 0.2396, 0.9835], ["O", 0.8342, 0.207, 0.5715], ["Al", 0.3557, 0.6935, 0.0969], ["Ti", 0.5767, 0.195, 0.4188], ["O", 0.1886, 0.6582, 0.3125], ["O", 0.6504, 0.495, 0.6405], ["O", 0.2581, 0.8212, 0.1236], ["O", 0.2505, 0.0188, 0.6883], ["O", 0.7755, 0.6839, 0.5735], ["O", 0.3194, 0.5347, 0.5061], ["O", 0.0751, 0.9941, 0.1602], ["Ti", 0.9604, 0.7331, 0.8919], ["O", 0.6026, 0.2754, 0.5668], ["O", 0.2192, 0.0746, 0.4756], ["Al", 0.7381, 0.358, 0.9096], ["Al", 0.6522, 0.0027, 0.2704], ["Al", 0.311, 0.0022, 0.8423], ["O", 0.6503, 0.8455, 0.2946], ["O", 0.2702, 0.5774, 0.0441], ["O", 0.3271, 0.2689, 0.669], ["O", 0.5963, 0.298, 0.2849], ["O", 0.9754, 0.0437, 0.396], ["O", 0.118, 0.7007, 0.8822], ["Al", 0.2017, 0.1714, 0.6157], ["Ti", 0.2631, 0.8266, 0.3016], ["Al", 0.376, 0.0567, 0.4179], ["Ti", 0.792, 0.8148, 0.6701], ["O", 0.4049, 0.2227, 0.3831], ["O", 0.4979, 0.6933, 0.0298], ["O", 0.7767, 0.7885, 0.8403], ["Ti", 0.2277, 0.337, 0.8019], ["O", 0.301, 0.0223, 0.2601], ["O", 0.7172, 0.494, 0.1529], ["O", 0.0262, 0.1812, 0.9934], ["O", 0.2664, 0.5122, 0.7741], ["O", 0.9042, 0.0668, 0.7942], ["O", 0.971, 0.7029, 0.4547], ["Al", 0.7532, 0.3697, 0.5911], ["Al", 0.6641, 0.587, 0.5076], ["Al", 0.2427, 0.5916, 0.6355], ["Ti", 0.4644, 0.7622, 0.669], ["O", 0.5246, 0.035, 0.3641], ["O", 0.5016, 0.4509, 0.0482], ["O", 0.0284, 0.4226, 0.1396], ["O", 0.7189, 0.4431, 0.4395], ["O", 0.9146, 0.8657, 0.0148], ["O", 0.3119, 0.2969, 0.9282], ["O", 0.1469, 0.9734, 0.898], ["Al", 0.8847, 0.5106, 0.1081], ["Al", 0.6717, 0.0936, 0.0446], ["O", 0.2734, 0.4099, 0.271], ["O", 0.448, 0.1022, 0.8224], ["Al", 0.9396, 0.6209, 0.5951], ["Ti", 0.6192, 0.5864, 0.0397], ["Al", 0.4002, 0.0798, 0.1411], ["Ti", 0.5697, 0.9776, 0.797], ["O", 0.4836, 0.6329, 0.7558], ["O", 0.0489, 0.4632, 0.3783], ["O", 0.1317, 0.1981, 0.7693], ["O", 0.8608, 0.3801, 0.0023]]}, "run_times": ["r²SCAN and HSE06 on the channel's crystal in our DFT code (4 atoms): 11 s on 16 vCPUs (Intel Xeon).", "melt, quench and vibrations of the glass with PET-MAD, 6 runs (114 atoms): 2,612 to 3,048 s each on 4 vCPUs (AMD EPYC).", "r²SCAN relaxation of the glass in our DFT code, 6 runs (114 atoms): 104 to 600 s each on 16 vCPUs (AMD EPYC, Intel Xeon).", "levels of the glass in our DFT code, once with HSE06 and twice with dielectric-dependent PBE0, 6 runs (114 atoms): 201 to 953 s each on 16 vCPUs (AMD EPYC).", "melt and quench of the insulator on the channel with PET-MAD, 10 runs (299 atoms): 693 to 1,829 s each on 16 vCPUs (AMD EPYC, Intel Xeon).", "r²SCAN relaxation of the stack in our DFT code, 10 runs (389 atoms): 298 to 948 s each on 16 vCPUs (AMD EPYC, Intel Xeon)."]}